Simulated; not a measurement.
{"formula": "Cs3Nb2AsSe11", "space_group": "Cc", "property": "an insulator's quasiparticle gap, with spin–orbit coupling", "method": {"name": "G₀W₀ with spin–orbit coupling, starting from the crystal as relaxed in r²SCAN+rVV10", "program": "dft", "run_in": "G₀W₀ with spin–orbit coupling", "as_run": ["G₀W₀ from r²SCAN, by the DFT code, on the structure that r²SCAN+rVV10 relaxed in the DFT code, with the screening's full dependence on frequency and without phonons. Each band edge is then moved as spin–orbit coupling moves it in r²SCAN."], "by_quantity": ["band gap, least direct gap: G₀W₀ from r²SCAN, plus r²SCAN's shift by spin–orbit coupling"], "in_general": "One step of many-body perturbation theory corrects the band edges, usually r²SCAN's. With elements beyond Ni, each then moves as spin–orbit coupling moves it in r²SCAN. Excitons and phonons are left out. On 23 heavy-atom crystals it missed measured gaps by 0.2 eV on average and 0.9 at worst, mostly too wide. Beyond those, CsF's was 0.8 too narrow. Copper's filled d levels make gaps about 1 eV too narrow, probably partly because our basis is incomplete. The DFT code calculates the quasiparticle levels, and r²SCAN's with and without the coupling. Our own scripts extrapolate the first in plane waves and k-points, interpolate them onto the crystal's denser bands, and add the coupling's effect.", "caveats": ["No parameter was fitted to measurement, but r²SCAN is G₀W₀'s usual start here because it came nearest to measured gaps in tests, which may have included this crystal."]}, "notes": ["G₀W₀ from r²SCAN, by the DFT code, on the structure that r²SCAN+rVV10 relaxed in the DFT code, with the screening's full dependence on frequency and without phonons. Each band edge is then moved as spin–orbit coupling moves it in r²SCAN."], "structure": {"cell": {"a": 15.275, "b": 13.748, "c": 10.223, "beta": 98.51}, "sites": [["Cs", "4a", 0, 0.0682, 0], ["Cs", "4a", 0.1064, 0.4217, 0.7595], ["Cs", "4a", 0.2501, 0.0761, 0.6695], ["Nb", "4a", 0.1967, 0.2325, 0.2742], ["Nb", "4a", 0.3784, 0.2998, 0.0877], ["As", "4a", 0.4628, 0.1658, 0.8279], ["Se", "4a", 0.0268, 0.1659, 0.6712], ["Se", "4a", 0.0874, 0.31, 0.0856], ["Se", "4a", 0.1132, 0.3379, 0.4324], ["Se", "4a", 0.1305, 0.0868, 0.3299], ["Se", "4a", 0.2024, 0.2122, 0.0195], ["Se", "4a", 0.2929, 0.4608, 0.029], ["Se", "4a", 0.3005, 0.4055, 0.2478], ["Se", "4a", 0.3229, 0.2586, 0.4736], ["Se", "4a", 0.3638, 0.1716, 0.2918], ["Se", "4a", 0.3907, 0.1115, 0.013], ["Se", "4a", 0.3954, 0.3221, 0.8352]], "relaxed_in": "r²SCAN+rVV10", "starting_structure": "a measured one from the Crystallography Open Database"}, "values": {"band_gap_by_G₀W₀_plus_r²SCAN's_shift_by_spin–orbit_coupling_in_eV": 2.38, "least_direct_gap_by_G₀W₀_plus_r²SCAN's_shift_by_spin–orbit_coupling_in_eV": 2.48, "excess_of_the_least_direct_gap_over_the_band_gap_by_G₀W₀_plus_r²SCAN's_shift_by_spin–orbit_coupling_in_eV": 0.09}, "notes_on_the_results": {"notes": ["Band gap in G₀W₀, with spin–orbit coupling: 2.38 eV, indirect, from Γ to the zone-boundary point k = (1, 0, −0.5). The least direct gap is 2.48 eV, at a point near k = (0.21, 0, 0.28). Here k is in the reciprocal axes of the conventional cell. Without the coupling the band gap is 2.40 eV. The steps and the error that follow are of that gap.", "In r²SCAN without rVV10, G₀W₀'s two edge states lie 1.43 eV apart. With bare exact exchange in place of r²SCAN's exchange and correlation they would lie 7.4 eV apart, so screening takes back 5.1 eV. The quasiparticles' weights Z are 0.75 at the top and 0.76 at the bottom.", "Convergence: 4 k-points, with the screening and the empty bands cut off at 100 eV, give an unconverged 2.33 eV. Extrapolating the mesh, from 2 and 4 points, changes that by +0.06 eV. Extrapolating the basis, by runs with harder PAW files and cutoffs of up to 260 eV on a coarser mesh, and by a remainder that is fitted to higher cutoffs in small cells, changes it by +0.01 eV. The numerical error is about ±0.07 eV, mostly from the basis."], "on_the_method": {"caveats": ["The numerical error is about ±0.07 eV, mostly from the basis."], "uncertainty_of_the_calculation": {"band gap": "0.07 eV"}}}, "run_times": {"this_calculation": ["G₀W₀@r²SCAN quasiparticle energies with their ground state, 3 runs (34 atoms): from 24 s (1 k-point, 2,655 bands, 100 eV screening cutoff) to 1.9 min (1 k-point, 2,838 bands, 105 eV screening cutoff) on 16 vCPUs, summing to 3.1 min.", "G₀W₀@r²SCAN quasiparticle energies with their ground state, 3 runs (34 atoms): from 44 s (4 k-points, 2,655 bands, 100 eV screening cutoff) to 8.2 min (1 k-point, 10,350 bands, 260 eV screening cutoff) on 60 vCPUs (AMD EPYC), summing to 14 min.", "r²SCAN single point (34 atoms, 12 k-points): 27 s on 4 vCPUs (AMD EPYC).", "r²SCAN single point (34 atoms, 48 k-points): 45 s on 16 vCPUs (Intel Xeon).", "r²SCAN single point with band energies, 4 runs (34 atoms, 12 k-points): from 14 s (bands at 3 k-points) to 63 s (bands at 49 k-points) on 16 vCPUs, summing to 2.7 min.", "r²SCAN+SOC single point with band energies (34 atoms, 12 k-points, with a search for the band edges over many further k-points): 2.4 min on 16 vCPUs (Intel Xeon).", "r²SCAN+rVV10 single point with band energies (34 atoms, 12 k-points, bands at 3 k-points): 24 s on 16 vCPUs (AMD EPYC).", "Together these used 16 vCPU-hours."]}}